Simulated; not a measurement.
{"series": "Reduction of Mo(VI) with 1 × fluoride, at a net charge of q, to Mo(V), with a proton for each electron", "what_changes": "the net charge q, by protons", "about": "These values are gathered from the members' own records, and the series may have further members that aren't given here. A pair of members is compared in the methods that have both. The methods disagree on it if two put it in opposite orders, each by more than any stated margin, and it's otherwise too close to tell if one is within that margin. Signs are counted likewise. A percentage is null where the mean size is within the margin. Agreement between methods doesn't show that they're right.", "quantities": [{"quantity": "standard potential against the hydrogen electrode, in V, with 12 outer waters", "methods_and_checks": ["Single points in def2-TZVPD and SMD water, with any CCSD(T) in a local approximation (DLPNO) and near its basis limit, on B3LYP-D4's structures and vibrations of the lowest forms that a learned potential proposed, at 25 °C. Any CCSD(T) has ωB97M-V's outer waters. All methods share their arrangements, which scatter by about 6 kJ/mol a solute, so small differences between members may be chance. Against 76 potentials that were measured, or follow from measured constants, ωB97M-V's values with 12 outer waters were 0.20 V off on average (34% of their mean size), with a mean error of +0.12. The other methods' average misses were: PBE0-D3(BJ) 0.19, r²SCAN-D4 0.31, CCSD(T) 0.08 (on 12). Between like-charged cases that differ only in the ion or the ligand, the 104 changes were off by 35% of their measured mean size, and 96% of the 83 of 0.2 V or more had the right sign. Within one oxidation state, the 46 changes were off by 14% of their measured mean size, and 100% of the 35 of 0.2 V or more had the right sign. The check of ωB97M-V, whose marks were 0.3 V, 50% and 85%, was passed."], "members": [{"member": "q = 0", "note": "[MoO₂F(OH)(H₂O)₂] + H⁺ + e⁻ ⇌ [MoOF(OH)₂(H₂O)₂].", "ωB97M-V": 0.39, "PBE0-D3(BJ)": 0.26, "r²SCAN-D4": -0.11}, {"member": "q = −1", "note": "[MoO₃F(H₂O)₂]⁻ + H⁺ + e⁻ ⇌ [MoOF(OH)₃(H₂O)]⁻.", "ωB97M-V": 0.26, "PBE0-D3(BJ)": 0.08, "r²SCAN-D4": -0.27}, {"member": "q = −2", "note": "[MoO₃F(OH)(H₂O)]²⁻ + H⁺ + e⁻ ⇌ [MoOF(OH)₄]²⁻.", "ωB97M-V": 0.2, "PBE0-D3(BJ)": 0.03, "r²SCAN-D4": -0.31}], "agreement": {"margin": 0.05, "all methods": {"on_each_member's_sign": {"agree": 0, "disagree": 3}, "on_each_pair's_order": {"agree": 2, "disagree": 0, "too_close_to_tell": 1}}, "PBE0-D3(BJ) against ωB97M-V": {"on_each_member's_sign": {"agree": 2, "disagree": 0, "too_close_to_tell": 1}, "on_each_pair's_order": {"agree": 2, "disagree": 0, "too_close_to_tell": 1}, "mean_difference": -0.16, "mean_absolute_difference_as_percent_of_the_mean_size": 56.5, "mean_absolute_difference_in_changes_between_members_as_percent_of_their_mean_size": 26.3}, "r²SCAN-D4 against ωB97M-V": {"on_each_member's_sign": {"agree": 0, "disagree": 3}, "on_each_pair's_order": {"agree": 2, "disagree": 0, "too_close_to_tell": 1}, "mean_difference": -0.513, "mean_absolute_difference_as_percent_of_the_mean_size": 181.2, "mean_absolute_difference_in_changes_between_members_as_percent_of_their_mean_size": 15.8}}}, {"quantity": "standard potential against the hydrogen electrode, in V, with no outer waters", "methods_and_checks": ["Single points in def2-TZVPD and SMD water, with any CCSD(T) in a local approximation (DLPNO) and near its basis limit, on B3LYP-D4's structures and vibrations of the lowest forms that a learned potential proposed, at 25 °C. Each species' form was chosen by ωB97M-V, allowing for outer waters, and so needn't be its lowest without them, or in another method. Against 76 potentials that were measured, or follow from measured constants, ωB97M-V's values with no outer waters were 0.47 V off on average (83% of their mean size), with a mean error of +0.43. The other methods' average misses were: PBE0-D3(BJ) 0.36, r²SCAN-D4 0.27, LC-ωPBE-D3(BJ) 0.44, CCSD(T) 0.29 (on 12). Between like-charged cases that differ only in the ion or the ligand, the 104 changes were off by 29% of their measured mean size, and 99% of the 83 of 0.2 V or more had the right sign. Within one oxidation state, the 46 changes were off by 18% of their measured mean size, and 100% of the 35 of 0.2 V or more had the right sign. The check of ωB97M-V, whose marks were 0.3 V, 50% and 85%, was missed."], "members": [{"member": "q = 0", "note": "[MoO₂F(OH)(H₂O)₂] + H⁺ + e⁻ ⇌ [MoOF(OH)₂(H₂O)₂].", "ωB97M-V": 0.22, "PBE0-D3(BJ)": 0.09, "r²SCAN-D4": -0.27, "LC-ωPBE-D3(BJ)": 0.3}, {"member": "q = −1", "note": "[MoO₃F(H₂O)]⁻ + H₂O + H⁺ + e⁻ ⇌ [MoOF(OH)₃(H₂O)]⁻.", "ωB97M-V": 0.1, "PBE0-D3(BJ)": -0.11, "r²SCAN-D4": -0.39, "LC-ωPBE-D3(BJ)": 0.16}, {"member": "q = −2", "note": "[MoO₃F(OH)]²⁻ + H₂O + H⁺ + e⁻ ⇌ [MoOF(OH)₄]²⁻.", "ωB97M-V": -0.15, "PBE0-D3(BJ)": -0.4, "r²SCAN-D4": -0.68, "LC-ωPBE-D3(BJ)": -0.11}], "agreement": {"margin": 0.05, "all methods": {"on_each_member's_sign": {"agree": 1, "disagree": 2}, "on_each_pair's_order": {"agree": 3, "disagree": 0}}, "PBE0-D3(BJ) against ωB97M-V": {"on_each_member's_sign": {"agree": 2, "disagree": 1}, "on_each_pair's_order": {"agree": 3, "disagree": 0}, "mean_difference": -0.197, "mean_absolute_difference_as_percent_of_the_mean_size": 125.5, "mean_absolute_difference_in_changes_between_members_as_percent_of_their_mean_size": 32.4}, "r²SCAN-D4 against ωB97M-V": {"on_each_member's_sign": {"agree": 1, "disagree": 2}, "on_each_pair's_order": {"agree": 3, "disagree": 0}, "mean_difference": -0.503, "mean_absolute_difference_as_percent_of_the_mean_size": 321.3, "mean_absolute_difference_in_changes_between_members_as_percent_of_their_mean_size": 10.8}, "LC-ωPBE-D3(BJ) against ωB97M-V": {"on_each_member's_sign": {"agree": 3, "disagree": 0}, "on_each_pair's_order": {"agree": 3, "disagree": 0}, "mean_difference": 0.06, "mean_absolute_difference_as_percent_of_the_mean_size": 38.3, "mean_absolute_difference_in_changes_between_members_as_percent_of_their_mean_size": 10.8}}}]}